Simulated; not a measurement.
{"formula": "EuNiO3", "space_group": "Pnma", "property": "electric field gradients and quadrupole couplings", "method": {"name": "r²SCAN+U (U = 2.4 eV on Ni)", "program": "dft", "known_error": "In our tests on 74 crystals, none a known magnet or with a U, 83 quadrupole couplings lay typically 10% from the measured ones, but small ones can be far off, and in four salts with nearly degenerate d orbitals Fe's Mössbauer splittings were mostly 1.6 to 3 times too large."}, "notes": ["The gradients are for atoms at rest. Vzz is the tensor's principal value of largest size. A coupling is the size of eQVzz/h, for the isotope's tabulated quadrupole moment Q (Stone, IAEA, INDC(NDS)-0833, 2021). A site's number counts its element's sites in the structure's order.", "Spin–orbit coupling is left out, which can move the gradients at and beside Eu. In our tests it moved some heavy elements' by next to nothing, and Bi's in Bi₂Se₃ by over half.", "The gradients are those of the magnetic state, whose order, uneven filling of the orbitals or slight distortion can give a site a gradient or an asymmetry that the structure's symmetry forbids. Where it makes a site's atoms differ, the largest is given. An NQR line leaves out the hyperfine field of that order, which would split it.", "The remaining notes are on the crystal's structure and ground state.", "r²SCAN can make the volume of a compound of divalent Eu 5% too small. It also binds trivalent Eu too weakly, by about 0.6 eV for each Eu atom beyond its usual error, in our test against measurement.", "r²SCAN+U can choose the wrong magnetic order, or give one to a crystal that really has none."], "caution": "Some of these results are doubtful; see the notes after them.", "values": {"sites": {"Eu": {"Vzz_1e21_V_per_m2": null}, "Ni": {"Vzz_1e21_V_per_m2": null}, "O1": {"Vzz_1e21_V_per_m2": 11.4, "asymmetry": 0.14, "Vzz_axis": "along b (towards a neighbouring Ni)", "isotope": "17O", "quadrupole_coupling_size_MHz": 7.08, "highest_NQR_line_MHz": 2.11}, "O2": {"Vzz_1e21_V_per_m2": 11.0, "asymmetry": 0.09, "Vzz_axis": "at 14° to its shortest bond (to Ni)", "isotope": "17O", "quadrupole_coupling_size_MHz": 6.79, "highest_NQR_line_MHz": 2.03}}}, "structure": {"cell": {"a": 5.372, "b": 7.586, "c": 5.332}, "sites": [["Eu", "4c", 0.0433, 0.25, 0.4946], ["Ni", "4a", 0, 0, 0], ["O", "4c", 0.4876, 0.25, 0.5744], ["O", "8d", 0.2001, 0.537, 0.7007]], "relaxed_in": "r²SCAN+U (U = 2.4 eV on Ni)", "starting_structure": "a calculated one from the Materials Project"}, "ground_state": {"method": "r²SCAN+U", "program": "dft", "energy_above_hull_meV_per_atom": 0, "magnetic_order": "ferromagnetic"}, "notes_on_the_results": {"notes": ["In 10²¹ V/m², Vzz comes out as −13.5 (asymmetry 0.66) at Eu. That isn't given as a value, since the f shell isn't half full, and this calculation can't be relied on for which of its orbitals are filled.", "In 10²¹ V/m², Vzz comes out as −0.41 (asymmetry 0.60) at Ni. That isn't given as a value, since it changes much with the k-points.", "By Löwdin's projections, O1's p orbital along the axis of Vzz holds 1.50 electrons, and the two across it 1.73 each on average; O2's p orbital along the axis of Vzz holds 1.51 electrons, and the two across it 1.73 each on average. These counts move charge from anions to cations, so they compare only between sites with like neighbours, and to about 0.03 electron. In our tests such counts followed large changes of a gradient, but not always those of about 10%.", "The remaining notes are on the crystal's structure and ground state.", "Learned potentials relaxed some other structures of this formula and put them higher, and DFT didn't calculate them, so one may still be lower.", "Its Eu has a moment of about 6 μB, which marks it as trivalent, or nearly so. The real trivalent ion has no moment in its ground state, since its orbital moment, which is left out here, cancels its spin. r²SCAN+U also puts its one empty majority-spin 4f level at or just above the Fermi level, which closes any real gap or makes it far too narrow.", "The electrons with a U may settle in several states, and this is the lowest that a search found in this cell.", "r²SCAN puts europium's filled 4f states too high, which often closes a gap, and then makes its magnetic order unreliable. In that functional the crystal's electrons nearly fill whole bands, so the real one may well be a semiconductor."]}, "run_times": {"this_property": ["r²SCAN+U single point with electric field gradients, 2 runs (20 atoms, spin-polarised): 2.1 min (392 k-points) and 3.2 min (840 k-points) on 16 vCPUs (AMD EPYC).", "r²SCAN+U single point (20 atoms, 392 k-points, spin-polarised): 1.8 min on 16 vCPUs (AMD EPYC).", "Together these used 1.9 vCPU-hours."]}}